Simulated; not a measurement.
{"formula": "HIO3", "space_group": "P2_12_12_1", "property": "surface energy and band edges", "of": {"face": "(1 0 0)", "termination": "O, with H at 0.54 Å, I at 0.71 Å and O at 1.31 Å beneath it as cut"}, "method": {"name": "r²SCAN+rVV10 on a slab, with HSE06 for the band edges that are marked so", "program": "dft", "known_error": "In our tests on ten faces, ionisation energies were on average 0.4 eV off in HSE06 and 0.8 in r²SCAN, and up to 1.1 and 1.7 too low (MgO), and seven faces' affinities 0.3 and 0.4 eV off on average, and up to 0.9 and 1.2; the surface energy is untested."}, "notes": ["Layers, chains or molecules can stay where the learned potential left them, with forces under the limit, so the outer atoms' moves are unsure.", "The cut isn't flat, but goes round some atoms.", "The cut breaks no bond between nearest neighbours.", "The slab is bare and stoichiometric. A learned potential (PET-OMat) chose its cut and starting positions, from which r²SCAN+rVV10 relaxed it, with its middle held. A reconstruction may have been missed.", "The remaining notes are on the crystal's structure and ground state.", "The gap in r²SCAN+rVV10 is typically 20 to 30% too narrow, by our tests.", "With spin–orbit coupling a gap in r²SCAN+rVV10 is usually too narrow, so it needn't be nearer the real one than the gap without."], "values": {"surface_energy_J_per_m2": 0.41, "ionisation_energy_eV": 6.99, "electron_affinity_eV": 3.4, "ionisation_energy_hse06_eV": 7.56, "electron_affinity_hse06_eV": 3.1, "gap_at_face_eV": 3.59, "tensile_surface_stress_averaged_over_directions_N_per_m": 0.0, "outer_atoms_move_out_from_slab_middle_A": {"O": 0.1}}, "structure": {"cell": {"a": 5.449, "b": 5.782, "c": 7.587}, "sites": [["H", "4a", 0.2411, 0.1755, 0.3678], ["I", "4a", 0.2102, 0.5916, 0.338], ["O", "4a", 0.0724, 0.9748, 0.2566], ["O", "4a", 0.1, 0.6657, 0.5538], ["O", "4a", 0.16, 0.6968, 0.9203]], "relaxed_in": "r²SCAN+rVV10", "starting_structure": "a measured one, of the deuterated compound, from the Crystallography Open Database", "slab": {"atoms": 60, "thickness_A": 16.3, "surface_cell": {"a": 5.78, "b": 7.59, "gamma": 90.0}}}, "ground_state": {"method": "r²SCAN+rVV10", "program": "dft", "energy_above_hull_meV_per_atom": 0, "magnetic_order": "none"}, "notes_on_the_results": {"notes": ["The values leave out spin–orbit coupling, which takes the crystal's gap from 3.59 to 3.40 eV, and can move both band edges.", "The remaining notes are on the crystal's structure and ground state.", "Its volume ends 5% smaller than in the measured structure from which it began. The calculation leaves out thermal and zero-point expansion."]}, "run_times": {"this_property": ["The learned potential PET-OMat, first guess at the structure, which DFT may not use (20 atoms): 11 s on 4 vCPUs (AMD EPYC).", "The learned potential PET-OMat, screening and relaxations of candidate slabs, 3 runs (at most 128 atoms): from 2.3 min (1 face) to 12 min (13 faces) on 16 vCPUs (AMD EPYC), summing to 17 min.", "r²SCAN+rVV10 relaxation in a fixed cell, 8 runs (cell with vacuum): from 16 s (40 atoms, 9 k-points, 8 steps) to 70 s (60 atoms, 9 k-points, 5 steps) on 16 vCPUs, summing to 5.7 min.", "r²SCAN+rVV10 single point, 11 runs (cell with vacuum): from 8 s (40 atoms, 9 k-points) to 45 s (60 atoms, 16 k-points) on 16 vCPUs, summing to 4.5 min.", "r²SCAN+rVV10 single point, 4 runs: from 18 s (20 atoms, 60 k-points) to 47 s (40 atoms, 6 k-points, cell with vacuum) on 4 vCPUs (Intel Xeon), summing to 2.0 min.", "r²SCAN+rVV10 single point with band energies, 4 runs (cell with vacuum): from 46 s (60 atoms, 16 k-points, bands at 28 k-points) to 2.1 min (100 atoms, 12 k-points, bands at 18 k-points) on 16 vCPUs, summing to 5.3 min.", "r²SCAN+rVV10 single point with band energies, 2 runs (20 atoms, bands at 1 k-point): 11 s (24 k-points) and 14 s (36 k-points) on 4 vCPUs (Intel Xeon).", "HSE06 single point with band energies (20 atoms, 24 k-points, bands at 2 k-points): 23 s on 16 vCPUs (Intel Xeon).", "HSE06 single point, 4 runs (cell with vacuum): from 67 s (40 atoms, 9 k-points) to 3.3 min (60 atoms, 6 k-points) on 16 vCPUs (Intel Xeon), summing to 6.9 min.", "Together these used 11 vCPU-hours.", "These runs were for 4 cuts of its faces together."]}}